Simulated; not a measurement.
{"formula": "CaMo2O4", "space_group": "Fd-3m", "property": "magnetic ordering temperature, exchange couplings and magnons", "method": {"name": "r²SCAN linear response, with a classical Monte Carlo", "program": "The DFT code and UppASD 6.0.2"}, "notes": ["These values belong to the calculated collinear order, which may well not be the real one, and another order would have others.", "The spins are turned slightly, with all the electrons free to relax, and the energy is mapped on E = −Σ J e·e over pairs of unit vectors, so a positive J favours parallel spins.", "The response leaves out the U with which the crystal was relaxed.", "The model leaves out anisotropy, which can hold a collinear order against a small gain.", "The Curie–Weiss temperature is much rougher than an ordering temperature, and can have the wrong sign where couplings compete.", "A coupling's neighbours are the number of such pairs that an atom of its first site has, on average.", "With the same couplings, quantum spins S would have mean-field and Curie–Weiss temperatures (S + 1)/S times as large as these classical ones.", "The remaining notes are on the crystal's structure and ground state.", "The gap in r²SCAN+U may be too narrow, but a U on Mo or W can also open a gap in a crystal that is really a metal.", "r²SCAN+U can choose the wrong magnetic order, or give one to a crystal that really has none."], "caution": "Some of these results are doubtful; see the notes after them.", "structure": {"origin_choice": 2, "cell": {"a": 9.142}, "sites": [["Ca", "8a", 0.125, 0.125, 0.125], ["Mo", "16d", 0.5, 0.5, 0.5], ["O", "32e", 0.2656, 0.2656, 0.2656]], "relaxed_in": "r²SCAN+U (U = 2.7 eV on Mo)", "starting_structure": "a calculated one from the Materials Project"}, "values": {"neel_temperature_K": null, "mean_field_temperature_K": null, "curie_weiss_temperature_K": -606, "model_keeps_the_order": false, "magnon_bandwidth_meV": null, "mean_spins_with_what_they_induce_μB": {"Mo": 2.76}, "chief_couplings": [{"pair": "Mo–Mo", "distance_Å": 3.23, "neighbours": 4, "spins": "opposed", "J_meV": -35.7}, {"pair": "Mo–Mo", "distance_Å": 3.23, "neighbours": 2, "spins": "parallel", "J_meV": -11.5}, {"pair": "Mo–Mo", "distance_Å": 5.6, "neighbours": 2, "spins": "parallel", "J_meV": 0.8}, {"pair": "Mo–Mo", "distance_Å": 5.6, "neighbours": 10, "spins": "40% opposed", "J_meV": 0.4}, {"pair": "Mo–Mo", "distance_Å": 6.46, "neighbours": 2, "spins": "parallel", "J_meV": 1.8}, {"pair": "Mo–Mo", "distance_Å": 6.46, "neighbours": 10, "spins": "80% opposed", "J_meV": 0.0}]}, "ground_state": {"method": "r²SCAN+U", "program": "dft", "energy_above_hull_meV_per_atom": 34, "magnetic_order": "antiferromagnetic"}, "notes_on_the_results": {"notes": ["In this calculation it is an insulator.", "All of one atom's couplings add up to: Mo +125 meV. In such a sum each counts as positive where it favours this order. The model fades them out between 7 and 14 Å, and each sum is of the faded ones, though the chief couplings are given whole. Pairs that the crystal's symmetry relates have different couplings in this order, which no Heisenberg model on a rigid lattice would give. One cause may be that the order strains the cell, so that the pairs' lengths differ from those listed by up to 0.09 Å. The couplings are therefore averaged for all but the magnons, and then add up to: Mo +55.5 meV. In the model, parallel spins lie 106 meV per spin above this order, with the structure held.", "Cooled in UppASD, the model ends in another collinear order, 1.1 meV per spin below this order. That gain is 3.6% of the cooled state's energy. In that state the Mo–Mo pairs at 3.23 Å that are opposed in this order have a mean cosine of −0.50, and the Mo–Mo pairs at 3.23 Å that are parallel in this order have a mean cosine of 0.00.", "In a classical Monte Carlo (UppASD) the cooled state orders at 12 K, against 223 K in mean field. Since that state isn't the collinear order that was calculated, neither of its temperatures is given as a value. Couplings from small turns may not hold so far from the calculated order, so they suggest only that turning some spins would lower it. Many other orders have almost the same energy, and the order in which the simulated sample began may only be frozen in, so the Monte Carlo's figure is an upper bound.", "The response is on a k-mesh of 75 points, with a smearing of 0.05 eV.", "The remaining notes are on the crystal's structure and ground state.", "The crystal lies 34 meV per atom above another structure of this formula, one from the Materials Project in space group Pnma.", "In its magnetic order, a distortion strains the crystal by up to 2.2% and shifts atoms by up to 0.06 Å, which is averaged out in the structure that is given.", "A U works against bonds between atoms of Mo or W, and favours moments in their place: in our tests with r²SCAN, it removed the pairs of MoO₂'s measured structure, and took the real La₂Mo₂O₇ from 9 to 67 meV per atom above the hull. Here such atoms have moments and lie near enough to bond, so those moments, the structure and any gap may be false, and the crystal may seem more stable than it is."]}, "run_times": {"this_property": ["r²SCAN single point (28 atoms, 36 k-points, spin-polarised, light settings): 18 s on 4 vCPUs (AMD EPYC).", "r²SCAN single point with exchange couplings (28 atoms, 75 k-points, spin-polarised): 9.8 min on 16 vCPUs (Intel Xeon).", "UppASD, classical Heisenberg Monte Carlo temperature scan with the model's ground state and spin waves (8 spins and 952 couplings per cell, supercells of some thousands of spins): 6.1 min on 2 vCPUs (AMD EPYC).", "Together these used 2.8 vCPU-hours."]}}